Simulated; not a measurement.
{"formula": "ZrSnF6", "space_group": "Fm-3m", "property": "Seebeck coefficient against doping and temperature", "of": {"carriers": "holes"}, "method": {"name": "Boltzmann equation at a constant relaxation time, on r²SCAN's bands with spin–orbit coupling", "program": "The DFT code and BoltzTraP2 26.3.1", "known_error": "In our only tests with gaps over 1 eV in r²SCAN, on three oxides and TiCoSb, whose gaps reach 2.2 eV, it fell short of all 14 measured coefficients, typically by a third."}, "notes": ["BoltzTraP2 interpolated the bands from 41 k-points that symmetry leaves distinct, and misses further points near the edges by about 1 meV.", "Each mass is that of one parabolic band with as many holes and the same conductivity or Seebeck coefficient.", "While one sign of carrier conducts, the coefficient depends on how the relaxation time changes with energy, and not on its length. The second set of values has scattering in proportion to the density of states, which in doped crystals missed measurements by more, nearly always falling short, and sometimes had the wrong sign.", "The highest power factor is sought among the dopings of 10¹⁷ to 10²¹ per cm³ that give the coefficient the carriers' own sign, and leave the Fermi level within 0.5 eV of the gap.", "Doping only moves the Fermi level in the static crystal's bands, which is crude at 10²¹ per cm³. Phonon drag and polarons are left out, and whether the crystal can be so doped or so heated isn't calculated.", "The remaining notes are on the crystal's structure and ground state.", "The gap of a halide in r²SCAN is typically 25 to 35% too narrow, by our tests."], "caution": "The crystal's structure or ground state is in some doubt; see the notes after the results.", "values": {"net_doping_per_cm3": [1e+18, 1e+19, 1e+20, 1e+21], "seebeck_coefficient_microvolt_per_K": {"300 K": [581, 383, 196, 65], "600 K": [677, 479, 285, 117], "900 K": [729, 531, 334, 149]}, "seebeck_coefficient_with_scattering_by_density_of_states_microvolt_per_K": {"300 K": [523, 326, 144, 19], "600 K": [612, 414, 221, 58], "900 K": [667, 469, 273, 97]}, "conductivity_over_relaxation_time_1e18_per_ohm_m_s": {"300 K": [0.034, 0.34, 3.3, 27], "600 K": [0.029, 0.29, 2.9, 24], "900 K": [0.025, 0.25, 2.4, 21]}, "fermi_level_below_the_valence_band_top_eV": {"300 K": [-0.11, -0.05, 0.02, 0.16], "600 K": [-0.28, -0.16, -0.04, 0.13], "900 K": [-0.48, -0.3, -0.12, 0.1]}, "conductivity_mass_in_electron_masses": {"300 K": [0.83, 0.83, 0.85, 1.0], "600 K": [0.96, 0.96, 0.98, 1.2], "900 K": [1.1, 1.1, 1.2, 1.3]}, "seebeck_mass_in_electron_masses": {"300 K": [2.0, 2.0, 2.0, 2.2], "600 K": [2.1, 2.1, 2.1, 2.2], "900 K": [2.1, 2.1, 2.1, 2.0]}, "highest_power_factor_over_relaxation_time_1e10_W_per_m_K2_s": {"300 K": 14, "600 K": 35, "900 K": 48}, "doping_at_that_power_factor_per_cm3": {"300 K": 2e+20, "600 K": 6e+20, "900 K": 7e+20}, "seebeck_coefficient_at_that_power_factor_microvolt_per_K": {"300 K": 137, "600 K": 151, "900 K": 173}, "gap_of_these_bands_eV": 4.58}, "structure": {"cell": {"a": 8.829}, "sites": [["Zr", "4a", 0, 0, 0], ["Sn", "4b", 0.5, 0.5, 0.5], ["F", "24e", 0.2285, 0, 0]], "relaxed_in": "r²SCAN", "starting_structure": "a calculated one from the Open Quantum Materials Database"}, "ground_state": {"method": "r²SCAN", "program": "dft", "energy_above_hull_meV_per_atom": 82, "magnetic_order": "none"}, "notes_on_the_results": {"notes": ["The bands have a gap of 4.58 eV, against a gap of 4.64 eV without spin–orbit coupling.", "Within 0.3 eV of their top, the valence bands have maxima at L (4 valleys). Valleys with a barrier of under 15 meV between them count as one.", "The remaining notes are on the crystal's structure and ground state.", "The crystal lies 82 meV per atom above another structure of this formula, a measured one (COD 1567866) in space group P2/c."]}, "run_times": {"this_property": ["r²SCAN+SOC single point with band energies, 2 runs (8 atoms, 4×4×4 k-mesh): 8 s (bands at 3 k-points) and 10 s (bands at 16 k-points) on 4 vCPUs (Intel Xeon).", "r²SCAN+SOC single point with band energies (8 atoms, 4×4×4 k-mesh, bands at 42 k-points): 10 s on 16 vCPUs (Intel Xeon).", "BoltzTraP2, band interpolation and Boltzmann transport (8 atoms, 6 bands, 41 irreducible k-points): 7 s on 4 vCPUs (AMD EPYC).", "BoltzTraP2, band interpolation and search for valleys (8 atoms, 6 bands, 41 irreducible k-points): 3 s on 4 vCPUs (AMD EPYC).", "Together these used 4.5 vCPU-minutes."]}}